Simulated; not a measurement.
{"formula": "MoMn2Pd9", "space_group": "P4/mmm", "property": "magnetocrystalline anisotropy and orbital moments", "method": {"name": "r²SCAN with spin–orbit coupling, in the projected form, by second variation, summed by tetrahedra", "program": "dft", "known_error": "On 20 ferromagnetic metals in our tests, given their measured structures and orders, it had the measured easy direction for 16 and the anisotropy constant within a factor of two for 10, but another order can reverse its sign. r²SCAN has no unique form for spins that can tilt. On 60 random magnets with small cells, in the DFT code but with smearing, older PAW data and coarser k-meshes, the spin–orbit part in its multicollinear form, which we trust less, differed from the projected form's by a median of 21%, and had the other sign for 6. In the projected form, second variation came within 10% of self-consistent runs for 56 of the 58 of those that had both."}, "notes": ["These values belong to the calculated collinear order, which may well not be the real one, and another order would have others.", "In the calculated order, spins are opposed in all of the Mn–Mn pairs at 3.85 Å and in none at 3.89 Å. The real crystal's pattern can be another.", "The anisotropy is for 0 K, and includes the dipolar energy. We haven't tested the orbital moments against measurements.", "An element's sites are numbered as they come in the structure.", "The remaining notes are on the crystal's structure and ground state.", "r²SCAN can give a metal moments that are too large, or that the real one lacks, and can choose the wrong order."], "caution": "The crystal's structure or ground state is in some doubt; see the notes after the results.", "values": {"anisotropy_constant_MJ_per_m3": -0.49, "anisotropy_energy_meV_per_magnetic_atom": -0.27, "easy_plane_at_right_angles_to": "c", "direction_is_clear_of_the_k_point_error": true, "orbital_moments_μB": {"spins along c": {"Mo": -0.001, "Mn": 0.015, "Pd1": -0.003, "Pd3": 0.003, "Pd4": 0.002}, "spins along a": {"Mo": -0.002, "Mn": 0.016, "Pd1": -0.002, "Pd3": 0.007, "Pd4": 0.003}}}, "structure": {"cell": {"a": 3.888, "c": 11.813}, "sites": [["Mo", "1a", 0, 0, 0], ["Mn", "2g", 0, 0, 0.3373], ["Pd", "1c", 0.5, 0.5, 0], ["Pd", "2e", 0, 0.5, 0.5], ["Pd", "2h", 0.5, 0.5, 0.3306], ["Pd", "4i", 0, 0.5, 0.1615]], "relaxed_in": "r²SCAN", "starting_structure": "a calculated one from the Alexandria database"}, "ground_state": {"method": "r²SCAN", "program": "dft", "energy_above_hull_meV_per_atom": 11, "magnetic_order": "antiferromagnetic", "kind_of_order_is_decided_in_this_method": false}, "notes_on_the_results": {"notes": ["Spin–orbit coupling is added to the collinear state by second variation. In r²SCAN the spin moments within atomic spheres are Mo ±0.40, Mn ±4.22, Pd1 ±0.04, Pd3 ±0.12, Pd4 ±0.07 μB. The magnetic atoms are taken to be those of Mn.", "The spins lie in the plane at right angles to c. Along c they cost 0.275 meV per magnetic atom more, so K = −0.49 MJ/m³, to within about 0.04 from the k-points and how they are summed.", "In meV per magnetic atom, the energy along a less that along c is made of −0.116 from spin–orbit coupling in second variation with smearing, −0.027 from removing the smearing and −0.131 from the dipolar fields between the atoms (without a sample's shape). Half the change in each element's spin–orbit energy is Mo −0.062, Mn +0.044, Pd −0.093. That splits what two elements cause together equally between them, and would add up to the first part if second order were exact.", "Orbital moments are means over a site's atoms, projected on orthogonalised (Löwdin) atomic orbitals, in second variation, and positive where parallel to the atom's spin.", "The dipolar part is summed over the spin density of the run without spin–orbit coupling. It leaves out each atom's field on itself, taking an atom to be all the points that lie nearest to it.", "In its projected form, r²SCAN sees the spin density only along the direction that is being tested, so a tilt of the spins away from that direction has no exchange field.", "The finest k-mesh has 784 points. The directions' energies are summed on it by tetrahedra, which have no smearing but converge more slowly with the k-mesh. The density, the spin and orbital moments and the elements' shares have a Gaussian smearing of 0.1 eV. The PAW data and the cutoff, of 528 eV, are the defaults of the DFT code.", "The remaining notes are on the crystal's structure and ground state.", "The magnetic order is undecided, since the lowest states are too close to rank with confidence."]}, "run_times": {"this_property": ["r²SCAN single point (24 atoms, 98 k-points, spin-polarised): 78 s on 8 vCPUs (Intel Xeon).", "NumPy and SciPy, dipolar sum over the spin density: 21 s on 8 vCPUs (Intel Xeon).", "r²SCAN single point with force-theorem magnetic anisotropy, continued from the converged state, 2 runs (24 atoms, 98 k-points, spin-polarised): 4.1 min and 12 min (784-point k-mesh for the non-self-consistent bands) on 8 vCPUs (Intel Xeon).", "Together these used 2.4 vCPU-hours."]}}